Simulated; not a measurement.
{"formula": "GaP", "crystal": "GaP", "space_group": "F-43m", "property": "how much a point defect lowers the lattice thermal conductivity", "of": {"defect": "B on P's site", "site": "4c (0.25, 0.25, 0.25)", "charge": -2, "unpaired_electrons": 0, "guest's_distance_from_that_site_in_r²SCAN_Å": 0.0, "masses_amu": {"B": 10.8, "P": 31.0}, "1e20_per_cm3_as_percent_of_the_atoms": 0.2}, "series": ["Defects on P's site in GaP, at a charge of −2, as scatterers of heat", "B on P's site in GaP, at each charge, as a scatterer of heat", "B on P's site in different crystals, at a charge of −2, as a scatterer of heat"], "method": {"programs": "VASP 6.6.1 for the forces, phono3py 4.13 for three-phonon scattering and the Boltzmann equation, FourPhonon 1.3 for four-phonon scattering, and our own scripts for the sum over the three lowest branches, isotope scattering (by Tamura's formula), relaxations, force constants and T-matrix", "steps": ["The defect's spin and starting structure were taken from a separate search of ours in VASP, among several structures. By that search's energies in r²SCAN, set against HSE06's band edges, this is its stable charge for Fermi levels from 0.54 to 2.26 eV above the valence-band top, in a gap of 2.26 eV.", "It was relaxed in r²SCAN in supercells of 64 and 216 sites, and from r²SCAN's structure in HSE06 and in PBEsol in 64, each at that method's own lattice constants, in a uniform background charge. Since one k-point can distort a defect in the small supercell, r²SCAN relaxed it there with 4 symmetric ones, and the force that one alone then leaves was taken out of the other two methods' relaxations. Its distances and stretching constants are given for the large supercell in r²SCAN, and for the small one in the other two.", "In each of those, force constants were calculated for the guest and its first neighbours, and for any far-moved or spin-bearing atoms and their neighbours, by moves of ±0.02 Å, with symmetry used for equivalent atoms. In r²SCAN's small supercell that was done for the nearest 17 atoms, out to about the second neighbours, and every method takes the outer ones' part from there. HSE06 and PBEsol take the change from the small supercell to the large one from r²SCAN. Further out, to about 11 Å, the change in the force constants comes from the defect's strain and the pure crystal's third-order constants.", "Each phonon's rate of scattering is the T-matrix's, which holds to all orders for one defect in an endless crystal (after Mingo and others, 2010). It's averaged over the defect's orientations, multiplied by the concentration, and added to the phonon's other rates. A rate that is given for a frequency is a weighted mean over the phonons within about 12% of it, each scaled to it as the fourth power (or within about 20% and as the square, for the pure crystal's). So near a sharp resonance it can be far from the rate at that very frequency. Mass and bonds interfere, so their separate parts don't add up to the whole. A resonance here is a frequency at which one scattering channel's phase shift rises through an odd multiple of π/2, where that channel scatters as strongly as it can. It may be sharp or very broad, and is counted only if the shift goes on by at least 0.1π before it falls back. The shifts are found with the crystal's spectrum smoothed over about 0.2% of its highest frequency, so a resonance that needs a sharper feature of that spectrum, such as a flat band's edge, isn't counted. In 200 tests on coarser grids of frequencies and wavevectors, 96% gave the same result within 3%. In the others the lowest resonance moved by up to 60%, or was found on only one grid.", "The pure crystal was relaxed in each method, at 0 K and with no thermal expansion. HSE06's was relaxed in r²SCAN with the hybrid's change in the forces and stress added, as found in a supercell of 64 atoms.", "Its harmonic force constants come from moving each atom by ±0.02 Å, in r²SCAN in a supercell of 216 atoms. HSE06's and PBEsol's are those, plus the method's own difference from r²SCAN in 64 atoms. Each supercell has one k-point, away from Γ, and a cutoff of 420 eV. The host's Ga has its d shell in the PAW core. The dipoles' long-range part has VASP's Born charges in PBEsol, and the electronic permittivity in r²SCAN from our DFT code. It's multiplied by 1.02 in HSE06 and 0.89 in PBEsol, as fitted to their distant force constants.", "Its third- and fourth-order constants were fitted to the forces in small, randomly shaken supercells, in r²SCAN and in PBEsol. HSE06 has no fit of its own. It takes r²SCAN's, with the third order multiplied by 1.01, the ratio of the two methods' cubic forces in one shaken supercell.", "The conductivity is the lattice's alone, with three-phonon, four-phonon and natural isotope scattering, and is a mean over directions unless one is named. Relaxation times were summed over a mesh of 29,791 wavevectors, except in the three lowest branches, which our own script summed over 6,000 distinct ones that crowd towards Γ. There the three- and four-phonon rates are interpolated, with the three-phonon ones near Γ calculated on meshes two and four times as fine. For longer waves than were calculated, both are taken to fall as the square of the frequency. What the full solution of the Boltzmann equation adds to the relaxation times' result was taken from a mesh of 9,261 wavevectors, and the tunnelling between branches was added."], "known_error": "This method missed our pass mark against measurements at 300 K. For 11 impurities that give few free carriers, r²SCAN's added thermal resistivity is typically off by a factor of 1.6, either way, where the mark was 1.5. The worst three are off by 2.5 to 3, and the conductivity itself typically by 22%. Of 21 pairs of their samples that differ clearly, 15 are in the right order. A twelfth impurity gave no result. It's much worse for dopants that give free carriers. For five in Si, 3C-SiC and GaN, the measured added resistivity is typically four times r²SCAN's, and can be far more, probably because the carriers' own scattering is left out. So these values aren't those of a crystal with that many free carriers. The change in the force constants is cut off beyond the nearest atoms, in every method alike. Against r²SCAN's own forces for a frozen sound wave, on ten dopants, that put the bonds' part of the scattering off by about 10% in the middle of the acoustic band, and by a typical factor of 1.5 (2.7 at worst) at the lowest frequencies tested, either way. Against published calculations of 12 defects, r²SCAN's added resistivity is within 40% for nine. For three shallow dopants it's about two to four times smaller than theirs, which we haven't explained."}, "results": {"r²SCAN": {"mean_conductivity_at_300_K_without_free_carriers_W_per_m_K": {"pure": 103, "1e17 per cm³": 103, "1e18 per cm³": 102, "1e19 per cm³": 99.6, "1e20 per cm³": 81.4, "1e21 per cm³": 43.6}, "defects_per_cm3_that_lower_it_by": {"a tenth": 3.8e+19, "half": 6.1e+20}, "with_1e20_defects_per_cm3": {"fall_at_300_K_percent": 21, "added_thermal_resistivity_at_300_K_m_K_per_kW": 2.5, "conductivity_at_300_K_with_part_of_the_scattering_W_per_m_K": {"the change of mass alone": 96.0, "the change of the bonds alone": 78.1}, "other_conductivities_W_per_m_K": {"at 200 K": {"pure": 173, "with_defects": 126}, "at 400 K": {"pure": 71.1, "with_defects": 59.5}, "at 600 K": {"pure": 42.1, "with_defects": 37.6}, "with boundaries that limit free paths to 20 nm, at 300 K": {"pure": 8.03, "with_defects": 7.14}, "with boundaries that limit free paths to 100 nm, at 300 K": {"pure": 22.3, "with_defects": 18.3}, "with boundaries that limit free paths to 1000 nm, at 300 K": {"pure": 58.9, "with_defects": 46.0}}, "below_which_half_of_the_heat_is_carried_by_relaxation_times_at_300_K": {"frequency_THz": {"pure": 2.1}, "free_path_nm": {"pure": 770}}, "mean_scattering_rates_of_phonons_at_300_K_per_ns": {"0.5 THz": {"by_the_defects": 0.0014, "by_their_mass_alone": 0.00075, "by_their_bonds_alone": 0.00074, "in_the_pure_crystal": 0.77}, "1 THz": {"by_the_defects": 0.028, "by_their_mass_alone": 0.013, "by_their_bonds_alone": 0.02, "in_the_pure_crystal": 5.0}, "1.5 THz": {"by_the_defects": 0.14, "by_their_mass_alone": 0.069, "by_their_bonds_alone": 0.14, "in_the_pure_crystal": 3.6}, "2 THz": {"by_the_defects": 0.76, "by_their_mass_alone": 0.26, "by_their_bonds_alone": 1.1, "in_the_pure_crystal": 3.9}, "3 THz": {"by_the_defects": 23, "by_their_mass_alone": 2.4, "by_their_bonds_alone": 23, "in_the_pure_crystal": 28}, "4 THz": {"by_the_defects": 43, "by_their_mass_alone": 2.3, "by_their_bonds_alone": 25, "in_the_pure_crystal": 160}}}, "lowest_resonance": "none up to 4.2 THz, below which over 90% of the pure crystal's heat is carried", "the_guest's_neighbours": [{"to": "4 Ga", "distance_Å": 2.07, "stretching_constant_eV_per_Å2": 8.5}], "P's_neighbours_in_the_pure_crystal": [{"to": "4 Ga", "distance_Å": 2.37, "stretching_constant_eV_per_Å2": 6.4}], "principal_stiffnesses_against_moving_that_atom_alone_eV_per_Å2": {"B": [15.0, 15.0, 15.0], "P in the pure crystal": [13.1, 13.1, 13.1]}}, "HSE06": {"mean_conductivity_at_300_K_without_free_carriers_W_per_m_K": {"pure": 113, "1e17 per cm³": 113, "1e18 per cm³": 113, "1e19 per cm³": 109, "1e20 per cm³": 87.9, "1e21 per cm³": 46.6}, "defects_per_cm3_that_lower_it_by": {"a tenth": 3.4e+19, "half": 5.6e+20}, "with_1e20_defects_per_cm3": {"fall_at_300_K_percent": 22, "added_thermal_resistivity_at_300_K_m_K_per_kW": 2.5, "conductivity_at_300_K_with_part_of_the_scattering_W_per_m_K": {"the change of mass alone": 105, "the change of the bonds alone": 84.0}, "other_conductivities_W_per_m_K": {"at 200 K": {"pure": 189, "with_defects": 136}, "at 400 K": {"pure": 78.3, "with_defects": 64.4}, "at 600 K": {"pure": 46.7, "with_defects": 41.1}, "with boundaries that limit free paths to 20 nm, at 300 K": {"pure": 8.41, "with_defects": 7.37}, "with boundaries that limit free paths to 100 nm, at 300 K": {"pure": 23.6, "with_defects": 18.9}, "with boundaries that limit free paths to 1000 nm, at 300 K": {"pure": 63.2, "with_defects": 48.2}}, "below_which_half_of_the_heat_is_carried_by_relaxation_times_at_300_K": {"frequency_THz": {"pure": 2.1}, "free_path_nm": {"pure": 840}}, "mean_scattering_rates_of_phonons_at_300_K_per_ns": {"0.5 THz": {"by_the_defects": 0.0013, "by_their_mass_alone": 0.00073, "by_their_bonds_alone": 0.00062, "in_the_pure_crystal": 0.75}, "1 THz": {"by_the_defects": 0.025, "by_their_mass_alone": 0.012, "by_their_bonds_alone": 0.018, "in_the_pure_crystal": 4.4}, "1.5 THz": {"by_the_defects": 0.13, "by_their_mass_alone": 0.067, "by_their_bonds_alone": 0.13, "in_the_pure_crystal": 3.4}, "2 THz": {"by_the_defects": 0.68, "by_their_mass_alone": 0.25, "by_their_bonds_alone": 1.1, "in_the_pure_crystal": 3.5}, "3 THz": {"by_the_defects": 22, "by_their_mass_alone": 2.4, "by_their_bonds_alone": 23, "in_the_pure_crystal": 24}, "4 THz": {"by_the_defects": 47, "by_their_mass_alone": 2.4, "by_their_bonds_alone": 29, "in_the_pure_crystal": 120}}}, "lowest_resonance": "none up to 4.2 THz, below which over 90% of the pure crystal's heat is carried", "the_guest's_neighbours": [{"to": "4 Ga", "distance_Å": 2.07, "stretching_constant_eV_per_Å2": 8.4}], "P's_neighbours_in_the_pure_crystal": [{"to": "4 Ga", "distance_Å": 2.37, "stretching_constant_eV_per_Å2": 6.7}], "principal_stiffnesses_against_moving_that_atom_alone_eV_per_Å2": {"B": [15.2, 15.2, 15.2], "P in the pure crystal": [13.5, 13.5, 13.5]}}, "PBEsol": {"mean_conductivity_at_300_K_without_free_carriers_W_per_m_K": {"pure": 98.3, "1e17 per cm³": 98.3, "1e18 per cm³": 97.9, "1e19 per cm³": 94.5, "1e20 per cm³": 74.7, "1e21 per cm³": 39.8}, "defects_per_cm3_that_lower_it_by": {"a tenth": 3e+19, "half": 5.1e+20}, "with_1e20_defects_per_cm3": {"fall_at_300_K_percent": 24, "added_thermal_resistivity_at_300_K_m_K_per_kW": 3.2, "conductivity_at_300_K_with_part_of_the_scattering_W_per_m_K": {"the change of mass alone": 91.0, "the change of the bonds alone": 73.0}, "other_conductivities_W_per_m_K": {"at 200 K": {"pure": 168, "with_defects": 116}, "at 400 K": {"pure": 66.4, "with_defects": 53.9}, "at 600 K": {"pure": 38.3, "with_defects": 33.6}, "with boundaries that limit free paths to 20 nm, at 300 K": {"pure": 8.13, "with_defects": 7.06}, "with boundaries that limit free paths to 100 nm, at 300 K": {"pure": 22.0, "with_defects": 17.3}, "with boundaries that limit free paths to 1000 nm, at 300 K": {"pure": 56.3, "with_defects": 41.9}}, "below_which_half_of_the_heat_is_carried_by_relaxation_times_at_300_K": {"frequency_THz": {"pure": 2.0}, "free_path_nm": {"pure": 760}}, "mean_scattering_rates_of_phonons_at_300_K_per_ns": {"0.5 THz": {"by_the_defects": 0.0019, "by_their_mass_alone": 0.00091, "by_their_bonds_alone": 0.001, "in_the_pure_crystal": 0.88}, "1 THz": {"by_the_defects": 0.039, "by_their_mass_alone": 0.015, "by_their_bonds_alone": 0.029, "in_the_pure_crystal": 3.4}, "1.5 THz": {"by_the_defects": 0.2, "by_their_mass_alone": 0.089, "by_their_bonds_alone": 0.2, "in_the_pure_crystal": 3.5}, "2 THz": {"by_the_defects": 1.9, "by_their_mass_alone": 0.38, "by_their_bonds_alone": 2.6, "in_the_pure_crystal": 5.6}, "3 THz": {"by_the_defects": 42, "by_their_mass_alone": 3.7, "by_their_bonds_alone": 38, "in_the_pure_crystal": 32}, "4 THz": {"by_the_defects": 57, "by_their_mass_alone": 3.1, "by_their_bonds_alone": 30, "in_the_pure_crystal": 110}}}, "lowest_resonance": "none up to 4 THz, below which over 90% of the pure crystal's heat is carried", "the_guest's_neighbours": [{"to": "4 Ga", "distance_Å": 2.07, "stretching_constant_eV_per_Å2": 8.3}], "P's_neighbours_in_the_pure_crystal": [{"to": "4 Ga", "distance_Å": 2.37, "stretching_constant_eV_per_Å2": 6.5}], "principal_stiffnesses_against_moving_that_atom_alone_eV_per_Å2": {"B": [14.5, 14.5, 14.5], "P in the pure crystal": [12.5, 12.5, 12.5]}}}, "agreement": "At 300 K, 1e20 of these defects per cm³ lower the mean conductivity by 21% in r²SCAN, 22% in HSE06 and 24% in PBEsol. So the methods roughly agree on the added resistivity, whose largest value is 1.27 times the smallest. Beside that of the P that it replaces, the guest's mean stiffness is 15% higher in r²SCAN, 13% higher in HSE06 and 16% higher in PBEsol. In every method the change of the bonds alone scatters more than that of mass. None of them has a resonance in the range that was searched.", "structure": {"host": {"cell_in_Å": {"r²SCAN": {"a": 5.467}, "HSE06": {"a": 5.463}, "PBEsol": {"a": 5.474}}, "sites_in_r²SCAN": [["Ga", "4a", 0.0, 0.0, 0.0], ["P", "4c", 0.25, 0.25, 0.25]], "starting_structure": "a measured one from the Crystallography Open Database"}, "the_guest's_place_in_r²SCAN_as_fractions_of_the_cell": [0.25, 0.25, 0.25], "nearby_atoms_in_r²SCAN_in_Å_from_the_guest_with_x_along_a_and_y_in_the_plane_of_a_and_b": [["B", 0.0, 0.0, 0.0], ["Ga", -1.19, -1.19, -1.2], ["Ga", 1.19, 1.19, -1.19], ["Ga", 1.2, -1.19, 1.19], ["Ga", -1.19, 1.2, 1.19], ["P", 2.7, 2.7, -0.02], ["P", -2.7, -2.7, -0.03], ["P", -2.7, -0.02, -2.7], ["P", 0.02, 2.7, -2.7], ["P", 2.7, -0.02, 2.7], ["P", 0.03, -2.7, 2.7], ["P", 2.7, -2.7, 0.02], ["P", -0.02, -2.7, -2.7], ["P", 2.7, 0.02, -2.7], ["P", -2.7, 2.7, 0.02], ["P", -2.7, 0.03, 2.7], ["P", -0.02, 2.7, 2.7]]}, "notes": {"on all the methods": ["These values are for this defect alone, spread at random, with no clusters or precipitates. The higher concentrations may be far more than the crystal can dissolve.", "A charged defect comes with free carriers or with other defects that balance its charge, and their own scattering is left out, as is any heat that carriers conduct. For a shallow dopant, the free carriers can scatter more than the dopant does.", "The charge's pull on the ions is included only within the supercell. In 16 tests in r²SCAN, carrying it on to 11 Å by Coulomb's law typically raised the added resistivity by about 10% (from −4 to +21%), so it's probably a little low here, unless other charges screen that pull. The rates at the lowest frequencies typically rose by half, and at most nearly threefold, while some others fell. In 56 more tests it moved the lowest resonance by over 10% in about a tenth, and at most by a factor of two.", "Spin–orbit coupling is left out.", "In r²SCAN, the added resistivity at 1e20 per cm³ changes by under 0.1% without the finest mesh of wavevectors, by relaxation times, and by 4.6% if the second neighbours' own force constants come from the strain alone.", "The pure crystal's own force constants and scattering rates were calculated once beforehand, in 113 core-hours, which the runs below leave out.", "VASP prints its BRMIX warning once in a charged cell's first, rough run, since that starts from neutral atoms' density. That one is harmless."]}, "run_times": ["r²SCAN relaxation in VASP, 2 runs (64 to 216 atoms): 264 to 1,045 s each on 32 vCPUs (AMD EPYC, Intel Xeon).", "r²SCAN relaxation in VASP (64 atoms): 93 s on 16 vCPUs (AMD EPYC).", "r²SCAN force constants in VASP (64 atoms): 671 s on 16 vCPUs (Intel Xeon).", "the change in the force constants, and the supercell's stability, 4 runs: 2 s each on 4 vCPUs (AMD EPYC, Intel Xeon).", "r²SCAN force constants in VASP, 2 runs (216 atoms): 1,023 to 1,231 s each on 32 vCPUs (AMD EPYC, Intel Xeon).", "the T-matrix, and the Boltzmann equation in phono3py, 3 runs: 284 to 407 s each on 16 vCPUs (AMD EPYC, Intel Xeon).", "the scattering's phase shifts, for any resonances, 3 runs: 87 to 96 s each on 16 vCPUs (Intel Xeon).", "HSE06 relaxation in VASP (64 atoms): 265 s on 16 vCPUs (AMD EPYC).", "HSE06 force constants in VASP (64 atoms): 944 s on 16 vCPUs (AMD EPYC).", "PBEsol relaxation in VASP (64 atoms): 45 s on 16 vCPUs (AMD EPYC).", "PBEsol force constants in VASP (64 atoms): 157 s on 16 vCPUs (Intel Xeon)."]}